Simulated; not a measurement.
{"formula": "Cd4ZnTe5", "space_group": "R3m", "property": "point defect", "of": {"defect": "Cd vacancy", "site": ["Cd", "3a", 0, 0, 0.4015]}, "method": {"name": "HSE06 supercell at one k-point, with the atoms held where r²SCAN+rVV10 left them after a search in PBEsol, and corrected for its size", "program": "VASP 6.6.1, with our DFT code for the band gap and the permittivities, and pydefect 0.10.1 for the correction", "known_error": "This sort of defect wasn't checked systematically, but donors' levels deeper than 0.1 eV were 0.3 eV from measured ones on average, and anion vacancies' 0.5 eV; it binds localised holes less deeply than our study in r²SCAN, by up to 2 eV in the widest gaps."}, "notes": ["Charges from +4 to −2 were calculated, in a supercell of 70 atoms whose images lie 12.0 Å apart. There, at one mean-value k-point, away from Γ, VASP relaxed 28 defect structures with PBEsol, and then, with r²SCAN+rVV10, the best at each charge that the defect held. A relaxation stops, often at its first step in the second functional, once it is predicted to gain under 4 meV more in the first or 8 meV in the second, and that gain is counted. One that runs out of steps may have up to 50 meV left. The size correction (after Kumagai and Oba) uses a static permittivity of 10.5 to 10.7 by axis. Of three sites it is on the one that is lowest at a charge of −2, by 0.00 and 0.10 eV in PBEsol. Its other charges were started only there, and on another site its levels may differ. Of the four sites that Cd has, only three were calculated.", "The remaining notes are on the crystal's structure and ground state.", "Without spin–orbit coupling, a narrow gap in r²SCAN+rVV10 of a compound of Sb, Te, Hg or Tl can be too wide as well as too narrow.", "With spin–orbit coupling a gap in r²SCAN+rVV10 is usually too narrow, so it needn't be nearer the real one than the gap without."], "caution": "Some of these results are doubtful; see the notes after them.", "values": {"host_band_gap_eV": 1.57, "stable_charges": [0, -1, -2], "further_charges_may_be_stable": true, "transition_levels": [{"charges": "0/-1", "above_valence_band_eV": null, "below_conduction_band_eV": null}, {"charges": "-1/-2", "above_valence_band_eV": 0.57, "below_conduction_band_eV": 1.0}]}, "structure": {"cell": {"a": 4.543, "c": 55.94}, "sites": [["Cd", "3a", 0, 0, 0], ["Cd", "3a", 0, 0, 0.1969], ["Cd", "3a", 0, 0, 0.4015], ["Cd", "3a", 0, 0, 0.5985], ["Zn", "3a", 0, 0, 0.7997], ["Te", "3a", 0, 0, 0.1465], ["Te", "3a", 0, 0, 0.3512], ["Te", "3a", 0, 0, 0.5482], ["Te", "3a", 0, 0, 0.7526], ["Te", "3a", 0, 0, 0.9497]], "relaxed_in": "r²SCAN+rVV10", "starting_structure": "a calculated one from the Alexandria database"}, "ground_state": {"method": "r²SCAN+rVV10", "program": "our DFT code", "energy_above_hull_meV_per_atom": 14, "magnetic_order": "none"}, "notes_on_the_results": {"notes": ["VASP then ran HSE06 on seven of the defect's structures and on the perfect cell, with the atoms held. Those are the states that were stable in r²SCAN or might become so, and the hybrid hasn't tested any other charge. The valence-band top is the perfect cell's highest level, moved by r²SCAN's step from its k-point to the true top, and the gap of 1.6 eV is HSE06's by our DFT code. These values leave out spin–orbit coupling, which narrows the ground state's gap by 0.26 eV.", "A carrier that is widely spread in r²SCAN isn't shown to be localised in the hybrid. In so small a cell its exchange with itself and the size correction then make its level too deep, so that isn't settled. In our tests such acceptors came out 0.15 to 0.35 eV deeper than measured.", "A charge of +2 isn't counted, since its last carriers may belong to the host, and stay near the defect only in so small a cell. But it may be a real state of the defect.", "As the Fermi level rises through the gap, the defect's charge seems to go from +2 to 0, then −1, then −2. (+2/0) isn't settled, and came out 0.16 eV above the valence-band top and 1.41 eV below the conduction-band bottom. It takes more than one electron at once (negative U), and there the charge +1 lies 0.18 eV higher. (0/−1) isn't settled, and came out 0.35 eV above the valence-band top and 1.22 eV below the conduction-band bottom. (−1/−2) lies 0.57 eV above the valence-band top and 1.00 eV below the conduction-band bottom.", "Counting from the valence-band top, the study from r²SCAN+rVV10's energies, in the same gap, has (0/−1) not settled; (−1/−2) at 0.71 eV. That study's energy at a charge of −1 isn't plain r²SCAN's, whose self-interaction tends to spread a carrier. The trapped hole's energy is taken from its orbital, as calculated in the same structure without that carrier.", "At a charge of −2, its 4 nearest Te (at first 2.81 Å away) move about 0.3 Å inwards. At a charge of −1, with one unpaired electron and 42% of the atoms' spin on one Te, its 4 nearest Te (at first 2.81 Å away) move by 0.1 to 0.4 Å inwards. At a charge of 0, its 4 nearest Te (at first 2.81 Å away) move by 0.3 to 0.7 Å inwards, and two Te have formed a bond of 2.83 Å. At a charge of +2, one Te atom nearby moves 3.5 Å, into the empty site, and then has 3 Te at 2.92 Å.", "With self-interaction taken out, the study in r²SCAN traps a hole 0.71 eV from the valence-band top, at a charge of −1. Methods can differ by half an eV or more on such a carrier, even on one structure.", "At a charge of 0 or above, the vacancy's holes can bond the anions around it in many ways. So further starting structures brought those anions together, or moved one towards the empty site. The most promising new structures, if any, were also relaxed in r²SCAN+rVV10, and count where it finds them clearly lower. A still lower one isn't ruled out. That near the valence-band top, and at so high a charge, (+2/0) may not lie in the gap at all, given the error of the correction for the cell's size.", "At a charge of +2 it has in effect become Te on Cd's site beside a vacancy of Te. No barrier to that change was calculated, so a plain vacancy may persist, with other levels. Only the nearest neighbours are listed, so longer bonds may be left out."]}, "run_times": {"this_property": ["Our DFT code, r²SCAN single point, 2 runs (10 atoms): 5 s (25 k-points) and 25 s (128 k-points) on 4 vCPUs.", "Our DFT code, r²SCAN single point with band energies (10 atoms, 25 k-points, bands at 35 k-points): 5 s on 16 vCPUs (AMD EPYC).", "Our DFT code, r²SCAN single point with band energies, 2 runs (10 atoms): 9 s (64 k-points, bands at 4 k-points) and 12 s (25 k-points, bands at 7 k-points) on 4 vCPUs (Intel Xeon 6975P-C).", "Our DFT code, HSE06 single point with band energies (10 atoms, 49 k-points, bands at 1 k-point): 85 s on 16 vCPUs (AMD EPYC).", "Our DFT code, r²SCAN DFPT Γ-point phonons, permittivity and Born charges with their ground state (10 atoms, 100 k-points, 200-point k-mesh for the density and further k-points of its own for the field's response): 9 s on one H100 GPU.", "pydefect, finite-size charge corrections, 42 runs: 2 to 4 s each on 4 vCPUs, summing to 1.7 min.", "Its runs, timed or not, include those on the perfect crystal, and the semilocal search for the defect's structures."]}}